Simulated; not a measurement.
{"formula": "Ba2CaTe3", "space_group": "P-3m1", "property": "point defect", "of": {"defect": "interstitial H"}, "method": {"name": "r²SCAN+rVV10 supercell at one k-point, searched from several starting structures in PBEsol, corrected for its size, and set against HSE06's band edges", "program": "VASP 6.6.1, with our DFT code for the band edges and the permittivity, and pydefect 0.10.1 for the correction", "known_error": "Hydrogen's levels were 0.07 eV from measured ones on average in eight semiconductors; formation energies were 0.5 eV off for Schottky and Frenkel pairs, nearly all in halides, and a like calculation of neutral oxygen vacancies was 0.8 eV off."}, "notes": ["Charges from +1 to −1 were calculated, in a supercell of 48 atoms whose images lie 9.6 Å apart. There, at one mean-value k-point, away from Γ, VASP relaxed twelve defect structures with PBEsol, and then, with r²SCAN+rVV10, the best at each charge that the defect held. A relaxation stops, often at its first step in the second functional, once it is predicted to gain under 4 meV more in the first or 8 meV in the second, and that gain is counted. One that runs out of steps may have up to 50 meV left. The size correction (after Kumagai and Oba) uses a static permittivity of 11.4 to 11.5 by axis.", "H₂ is taken as no richer than at 1000 K and 1 bar, and all else is at 0 K.", "Only its likeliest places were calculated, so a lower one may have been missed. Only the nearest neighbours are listed, so longer bonds may be left out.", "The remaining notes are on the crystal's structure and ground state.", "The gap in r²SCAN+rVV10 is typically 20 to 30% too narrow, by our tests.", "With spin–orbit coupling a gap in r²SCAN+rVV10 is usually too narrow, so it needn't be nearer the real one than the gap without."], "structure": {"cell": {"a": 4.797, "c": 11.804}, "sites": [["Ba", "2d", "1/3", "2/3", 0.3227], ["Ca", "1a", 0, 0, 0], ["Te", "1b", 0, 0, 0.5], ["Te", "2d", "1/3", "2/3", 0.8551]], "relaxed_in": "r²SCAN+rVV10", "starting_structure": "a calculated one from the Open Quantum Materials Database"}, "values": {"host_band_gap_eV": 2.18, "stable_charges": [1, -1], "transition_levels": [{"charges": "+1/-1", "above_valence_band_eV": 1.06, "below_conduction_band_eV": 1.12}], "formation_energy_with_fermi_level_at_valence_band_top_eV": {"+1": 0.81, "-1": 2.94}, "formation_energy_with_fermi_level_in_mid_gap_eV": 1.85, "growth_for_these_energies": {"favours_the_defect": "most", "chemical_potentials_from_elements_at_0_K_eV": {"H": -0.71}, "in_equilibrium_with": ["H₂ gas at 1000 K and 1 bar"]}}, "ground_state": {"method": "r²SCAN+rVV10", "program": "our DFT code", "energy_above_hull_meV_per_atom": 24, "magnetic_order": "none"}, "notes_on_the_results": {"notes": ["Aligned by the mean electrostatic potential, HSE06's valence-band top lies 0.25 eV below r²SCAN+rVV10's, and its conduction-band bottom 0.19 eV above r²SCAN+rVV10's, whose gap is 1.73 eV with the supercell's settings. These values leave out spin–orbit coupling, which narrows the ground state's gap by 0.24 eV. Unless it is said below, a deep level stays put while those edges move, so its depth changes by that edge's shift.", "The level (+1/−1) takes more than one electron at once (negative U), and there the charge 0 lies 0.30 eV higher with its hole self-trapped (and its self-interaction taken out).", "At a charge of +1, it has 1 Te at 1.86 Å. At a charge of −1, it has 1 Ca at 2.40 Å and 3 Ba at 2.71 to 2.77 Å.", "The following capture's numbers are only for information, and aren't settled, since one of its two states is never stable. At a charge of 0 the defect can capture an electron from the conduction-band bottom, which frees 1.42 eV. The atoms then move, by 4.4 amu^½ Å in mass-weighted distance, and give 0.70 eV to phonons, so the emission peaks at 0.73 eV. Of that relaxation, 0.07 eV is the correction for the cell's size, mostly for the ions' polarisation beyond it. The motion and its forces are only those within the cell. By the forces that set off that motion, the phonons' mean energy is 52 meV, and so the Huang–Rhys factor is 14. That makes the band 0.45 eV wide at half its height in the cold, and 0.51 eV at 300 K. The two states' parabolas cross 0.19 eV up, which is the classical barrier to capture without light. Any error in HSE06's gap passes into these energies. This capture is at the level (0/−1), 0.76 eV above the valence-band top and 1.42 eV below the conduction-band bottom. That isn't among the levels above, since the state at a charge of 0 misses being stable by 0.30 eV where it comes nearest. In that state the hole traps itself. 34% of its orbital is on one Te, with 23% on one H and 7% on another Te, up to 4.6 Å away. The first Te's 3 bonds to Ca, of 3.16 to 3.21 Å, lengthen by 0.07 Å, and its 3 bonds to Ba, of 3.39 to 3.49 Å, lengthen by between 0.01 and 0.06 Å. Of the atoms that hold it, one H and one Te close from 3.16 to 2.49 Å.", "With the Fermi level at the valence-band top, the formation energy is 2.18 eV at a charge of 0. By these runs that charge is never stable."]}, "run_times": {"this_property": ["Our DFT code, r²SCAN single point, 2 runs (6 atoms): 6 s (50 k-points) and 13 s (243 k-points) on 4 vCPUs (AMD EPYC).", "Our DFT code, r²SCAN single point with band energies, 2 runs (6 atoms, 50 k-points): 10 s (bands at 20 k-points) and 15 s (bands at 52 k-points) on 4 vCPUs (AMD EPYC).", "Our DFT code, HSE06 single point with band energies (6 atoms, 50 k-points, bands at 1 k-point): 29 s on 16 vCPUs (AMD EPYC).", "Our DFT code, r²SCAN single point with band energies (6 atoms, 72 k-points, bands at 4 k-points): 6 s on 4 vCPUs (AMD EPYC).", "Our DFT code, r²SCAN DFPT Γ-point phonons, permittivity and Born charges with their ground state (6 atoms, 72 k-points, further k-points of its own for the field's response): 21 s on 16 vCPUs (AMD EPYC).", "pydefect, finite-size charge corrections, 19 runs: 2 to 4 s each on 4 vCPUs, summing to 56 s.", "Its runs, timed or not, include those on the perfect crystal, and any on an element, but not those behind its hull of competing phases."]}}